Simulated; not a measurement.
{"formula": "C6H15NO4", "space_group": "C2", "property": "refractive index and optical absorption", "method": {"name": "r²SCAN+rVV10 by independent particles, moved to HSE06's gap, without excitons, local fields, phonons or spin–orbit coupling", "program": "dft", "known_error": "In our tests on three crystals of molecules or rare-gas atoms the refractive index was 6 to 9% too high, partly because their relaxed cells are denser than the measured ones."}, "notes": ["The onsets rest on HSE06's gap, which is too narrow in such crystals, and leave out excitons, which lower a real edge and so take back much of that error, or reverse it. In our two tests, that gap lay 0.3 and 0.4 eV above the measured edge of absorption.", "Coordinates of k are in the reciprocal axes of the conventional cell.", "The remaining notes are on the crystal's structure and ground state.", "In a crystal of molecules, the gap in r²SCAN+rVV10 was typically 35 to 45% narrower than by G₀W₀ in our tests."], "caution": "Some of these results are doubtful; see the notes after them.", "values": {"refractive_index_at_long_wavelengths": 1.55, "electronic_permittivity": 2.4, "refractive_index_at_589_nm": 1.56, "refractive_index_at_589_nm_by_polarisation": {"at 28° from c": 1.53, "at 35° from a": 1.57, "along b": 1.58}, "birefringence_at_long_wavelengths": 0.052, "birefringence_at_589_nm": 0.055, "abbe_number": 73, "onset_of_direct_absorption_at_1_per_μm_eV": 6.56, "onset_above_band_gap_eV": 0.17, "onset_of_direct_absorption_at_10_per_μm_eV": 7.74, "direct_absorption_at_589_nm_per_μm": 0, "efficiency_of_an_ideal_solar_cell_0.5_μm_thick_by_direct_absorption_percent": 0.0}, "structure": {"cell": {"a": 9.805, "b": 7.537, "c": 11.068, "beta": 97.02}, "sites": [["C", "4c", 0.0114, -0.0016, 0.137], ["C", "4c", 0.1183, 0.5096, 0.694], ["C", "4c", 0.1597, 0.1287, 0.3723], ["C", "4c", 0.1672, 0.0255, 0.1542], ["C", "4c", 0.1954, 0.085, 0.5068], ["C", "4c", 0.2248, 0, 0.2888], ["H", "4c", 0.048, 0.126, 0.3502], ["H", "4c", 0.0639, 0.6735, 0.1027], ["H", "4c", 0.0741, 0.4257, 0.7596], ["H", "4c", 0.0774, 0.4645, 0.6031], ["H", "4c", 0.0814, 0.645, 0.7042], ["H", "4c", 0.1462, 0.1783, 0.5632], ["H", "4c", 0.1427, 0.3014, 0.146], ["H", "4c", 0.1599, 0.9518, 0.5267], ["H", "4c", 0.1637, 0.2059, 0.0152], ["H", "4c", 0.1916, 0.2647, 0.3547], ["H", "4c", 0.194, 0.8646, 0.3094], ["H", "4c", 0.1943, 0.5908, 0.4635], ["H", "4c", 0.2005, 0.7412, 0.879], ["H", "4c", 0.2149, 0.9294, 0.0986], ["H", "4c", 0.2074, 0.0865, 0.8093], ["O", "4c", 0.0318, 0.8415, 0.8643], ["O", "4c", 0.0626, 0.1356, 0.8701], ["O", "4c", 0.1249, 0.5719, 0.0886], ["O", "4c", 0.1993, 0.5568, 0.2106], ["N", "4c", 0.1967, 0.2047, 0.1073]], "relaxed_in": "r²SCAN+rVV10", "starting_structure": "a measured one from the Crystallography Open Database"}, "ground_state": {"method": "r²SCAN+rVV10", "program": "dft", "energy_above_hull_meV_per_atom": 193, "magnetic_order": "none"}, "notes_on_the_results": {"notes": ["Every transition is moved up by 1.56 eV, which makes the least direct gap 6.50 eV, as in HSE06. The band gap in HSE06 is 6.39 eV, and without phonons nothing is absorbed between the two.", "The transition across r²SCAN+rVV10's least direct gap, at the zone-boundary point k = (0, 0, 0.5), is weak: its Kane energy 2|p|²/m is 0.03 eV, as a mean over polarisations. The first transition at that point whose mean Kane energy is 1 eV or more lies 1.48 eV higher.", "Some polarisation reaches 1 per μm at 6.50 eV, but from 6.78 to 6.96 eV none does, and only at 7.12 eV do they all. The first polarisation lies along a and the last at 18° from c, 79° apart. In between, the strongest absorption falls back to 0.00 per μm, at 6.84 eV.", "Up to 14 eV, the mean ε₂, smoothed by 0.1 eV, has peaks of 1.3 at 8.3 eV, 0.95 at 9.5 eV, 1.1 at 10.0 eV and 2.7 at 11.9 eV.", "A weaker band lies below the main absorption, and the onset at 1 per μm may be either's.", "The remaining notes are on the crystal's structure and ground state.", "Its volume ends 5% smaller than in the measured structure from which it began. The calculation leaves out thermal and zero-point expansion.", "Learned potentials relaxed some other structures of this formula and put them higher, and DFT didn't calculate them, so one may still be lower."]}, "run_times": {"this_property": ["HSE06 single point with band energies (52 atoms, 16 k-points, bands at 4 k-points): 31 s on 16 vCPUs (AMD EPYC).", "r²SCAN+rVV10 single point with independent-particle optics (52 atoms, 48 k-points, 24-point k-mesh for the optics, 178 bands, k·p interpolation between the k-points): 27 s on 16 vCPUs (AMD EPYC).", "r²SCAN+rVV10 single point with independent-particle optics (52 atoms, 48 k-points, 1 k-point for the optics, 78 empty bands): 26 s on 16 vCPUs (AMD EPYC).", "Together these used 22 vCPU-minutes."]}}